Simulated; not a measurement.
{"formula": "BiGaIr2S6", "space_group": "P2_1/m", "property": "point defect", "of": {"defect": "Sn on Bi's site"}, "method": {"name": "HSE06 supercell at one k-point, with the atoms held where r²SCAN left them after a search in PBEsol, and corrected for its size", "program": "VASP 6.6.1, with our DFT code for the band gap and the permittivities, and pydefect 0.10.1 for the correction"}, "notes": ["Charges from +1 to −1 were calculated, in a supercell of 60 atoms whose images lie 10.6 Å apart. There, at one mean-value k-point, away from Γ, VASP relaxed eight defect structures with PBEsol, and then, with r²SCAN, the best at each charge that the defect held. A relaxation stops, often at its first step in the second functional, once it is predicted to gain under 4 meV more in the first or 8 meV in the second, and that gain is counted. One that runs out of steps may have up to 50 meV left. The size correction (after Kumagai and Oba) uses a static permittivity of 13 to 26 by axis.", "This method has missed carriers that trap themselves on low-spin Co in its oxides, so it may miss one on Ir here, and a level near a band edge may in truth be deeper.", "Only the nearest neighbours are listed, so longer bonds may be left out."], "caution": "Some of these results are doubtful; see the notes after them.", "structure": {"cell": {"a": 10.56, "b": 3.683, "c": 11.565, "beta": 116.24}, "sites": [["Bi", "2e", 0.0995, 0.25, 0.372], ["Ga", "2e", 0.6623, 0.25, 0.9211], ["Ir", "2e", 0.2516, 0.25, 0.7526], ["Ir", "2e", 0.4572, 0.25, 0.3532], ["S", "2e", 0.0499, 0.25, 0.7963], ["S", "2e", 0.2537, 0.25, 0.1446], ["S", "2e", 0.4587, 0.25, 0.7228], ["S", "2e", 0.6322, 0.25, 0.5699], ["S", "2e", 0.6399, 0.25, 0.107], ["S", "2e", 0.8554, 0.25, 0.3917]], "relaxed_in": "r²SCAN", "starting_structure": "a calculated one from the Open Quantum Materials Database"}, "values": {"host_band_gap_eV": 1.65, "stable_charges": [0, -1], "transition_levels": [{"charges": "0/-1", "above_valence_band_eV": null, "below_conduction_band_eV": null}]}, "ground_state": {"method": "r²SCAN", "program": "our DFT code", "energy_above_hull_meV_per_atom": 28, "magnetic_order": "none"}, "notes_on_the_results": {"notes": ["VASP then ran HSE06 on three of the defect's structures and on the perfect cell, with the atoms held. Those are the states that were stable in r²SCAN or might become so, and the hybrid hasn't tested any other charge. The valence-band top is the perfect cell's highest level, moved by r²SCAN's step from its k-point to the true top, and the gap of 1.6 eV is HSE06's by our DFT code. These values leave out spin–orbit coupling, which narrows the ground state's gap by 0.07 eV.", "A carrier is widely spread in the hybrid. In so small a cell its exchange with itself and the size correction then make its level too deep, so that isn't settled. In our tests such acceptors came out 0.15 to 0.35 eV deeper than measured.", "A charge of +1 isn't counted, since its last carriers are probably the band's own, which only so small a cell holds near the defect.", "As the Fermi level rises through the gap, the defect's charge seems to go from +1 to 0, then −1. (+1/0) isn't settled, and came out 0.06 eV above the valence-band top and 1.59 eV below the conduction-band bottom. (0/−1) isn't settled, and came out 0.40 eV above the valence-band top and 1.24 eV below the conduction-band bottom.", "Counting from the valence-band top, the study from r²SCAN's energies, in the same gap, has (0/−1) at 0.14 eV.", "At a charge of −1, it has 7 S at 2.63 to 3.20 Å, where Bi had 7 S at 2.64 to 3.19 Å. At a charge of 0, with one unpaired electron and 43% of the atoms' spin on one Sn, two Ir and one S, it has 7 S at 2.60 to 3.23 Å, where Bi had 7 S at 2.64 to 3.19 Å. At a charge of +1, it has 7 S at 2.59 to 3.24 Å, where Bi had 7 S at 2.64 to 3.19 Å.", "At a charge of +1 and 0 a carrier has a wide orbital, which in so small a cell gains up to 0.11 eV too much by exchange with itself, so it may be bound that much less.", "The remaining notes are on the crystal's structure and ground state.", "Spin–orbit coupling narrows the gap in r²SCAN little, if at all. In our tests on such compounds of Pb, Bi or Po, that gap was typically 20 to 30% narrower than HSE06's, which may itself be too wide."], "on_the_method": {"known_error": "Twenty donors' levels were 0.13 eV from measured ones on average, but the eight deeper than 0.1 eV were 0.3 off and the worst 1.2."}}, "run_times": {"this_property": ["Our DFT code, r²SCAN single point (20 atoms, 24 k-points): 22 s on 4 vCPUs (AMD EPYC).", "Our DFT code, r²SCAN single point (20 atoms, 100 k-points): 16 s on 16 vCPUs (AMD EPYC).", "Our DFT code, HSE06 single point with band energies (20 atoms, 48 k-points, bands at 4 k-points): 3.1 min on 32 vCPUs (AMD EPYC).", "Our DFT code, r²SCAN single point with band energies (20 atoms, 70 k-points, bands at 4 k-points): 10 s on 16 vCPUs (AMD EPYC).", "Our DFT code, r²SCAN DFPT Γ-point phonons, permittivity and Born charges with their ground state (20 atoms, 70 k-points, further k-points of its own for the field's response): 3.5 min on 16 vCPUs (AMD EPYC).", "pydefect, finite-size charge corrections, 10 runs: 2 to 4 s each on 4 vCPUs (AMD EPYC), summing to 30 s.", "Its runs, timed or not, include those on the perfect crystal, and the semilocal search for the defect's structures."]}}